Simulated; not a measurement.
{"material": "amorphous SiO₂/largely crystalline HfO₂ with an oxide layer of 75% Sm and 25% Zr", "family": "dipole layers between amorphous silica and largely crystalline hafnia", "design": {"dopant": "Zr", "codopant": "Sm", "share": 75}, "added_cations_1e14_per_cm2": {"Sm": 5.44, "Zr": 1.81}, "method": "Learned potentials made this structure. NEP89 quenched the two films, and PET-MAD relaxed them, and then, with every mass set to 25 u, melted the middle of the stack at 5000 K, held it at 3200 K for 4.5 ps, cooled it to 1400 K in 9 ps and then to 100 K, and relaxed it. r²SCAN in our DFT code at 500 eV (PAW, Γ point, dipole correction) then relaxed it for up to 12 steps, towards 0.12 eV/Å. Atoms tagged 0 stayed where the potentials put them, and those tagged 2 moved as one body. The undoped stacks' and crystalline oxides' values were calculated beforehand in our DFT code, with the same PAW files. A threshold shift is the vacuum step of a blank, which is the same stack with a layer of HfO₂, less this stack's. The learned potential is poor for open 4f shells, so it melted Y in place of Sm, and only the DFT relaxation tells the two apart. There Sm is trivalent, with its 4f electrons held in the core, so their levels are left out of the gap.", "check_against_measurements": "This method missed its check: for six elements, differences between mean shifts were 0.32 V off, where 0.25 was allowed and predicting no change gives 0.44. That supports a large change's direction, and not its size. The other quantities are unchecked. No measured shift was compared for Sm. No measured shift was compared for Zr.", "limits": "There is no silicon channel, gate metal or fixed charge, and the layer was put at the interface by hand. The potentials have no explicit long-range electrostatics. PET-MAD's energies favour large dipoles more than r²SCAN's do, so it probably exaggerates differences between layers. The slab's free faces can set its gap. The melt's height is fixed by an assumed volume for each oxide, which the added thickness mostly repeats.", "note": "This is one small glass. Its step scatters from glass to glass by 0.6 to 1.2 V, depending on the layer, so only the mean of many is a prediction. A state's shares are as our DFT code divides it among the atoms, and another division would give other shares.", "caution": "Some of these results are doubtful; see the notes after them.", "zero_of_the_shifts": "The blank only adds HfO₂ to HfO₂, which should shift nothing, yet its vacuum step lies 0.26 ± 0.05 V from that of the stack with no layer, for an unknown cause. So the zero of these shifts is unsure by about that much, and those from the blank were mostly more negative than the measured ones.", "threshold_shift_of_all_cells_V": {"mean": -0.406, "standard_error": 0.067, "cells": 128, "mean_from_the_stack_with_no_layer": -0.142}, "r2SCAN": {"vacuum_step_hafnia_less_silica_eV": -0.172, "slab_gap_eV": 4.037, "highest_filled_state_shares": {"O": 0.96, "Si": 0.0, "Hf": 0.04, "Zr": 0.0, "Sm": 0.0}, "lowest_empty_state_shares": {"O": 0.49, "Si": 0.03, "Hf": 0.12, "Zr": 0.09, "Sm": 0.27}, "threshold_shift_V": -1.242, "largest_force_left_eV_per_angstrom": 0.501, "dopants": {"Sm": {"effective_coordination_number": 4.92, "oxygen_bond_angstrom": 2.303, "share_of_its_oxygens_on_Si": 0.38, "share_of_its_oxygens_on_Hf": 0.58}, "Zr": {"effective_coordination_number": 5.5, "oxygen_bond_angstrom": 2.082, "share_of_its_oxygens_on_Si": 0.25, "share_of_its_oxygens_on_Hf": 0.5}}, "Si_O_Si_bridges": 42, "oxygens_on_one_Si": 12, "O_O_bonds": 0}, "structure_from_the_learned_potentials": {"cell_angstrom": [10.5, 10.5, 29.0], "elements": "O O O O O Si Si O Si Si Si O Si Si O O O Si O Si Si O O Si Si Si O O O O O Si O O O O O O O O Si O O O Si O O O O O O O O Si O O O Si Si O Si Si Si O Si O Si O O O O O Hf O O O Hf O Hf O O O O O O O Hf O O O Hf Hf O O O O Hf O O O O O O Hf Hf O Hf O Hf O O Hf O O Hf Hf O O Hf O Hf O Hf O Hf O Hf O O Hf O Hf O O Hf O O O O O O O Hf Hf Zr Sm O O Zr O O Sm O O O Sm O Sm O Sm O O O Sm O", "tags": "101011000000111100101101001100010011001110100001010111001011010010110110211222221212112212212221212111111112222111222112211211122212121221211211111111111111111111111", "positions_angstrom": [[9.636, 7.311, 10.29], [6.463, 9.793, 5.162], [1.523, 6.924, 15.214], [7.145, 3.904, 5.543], [3.919, 5.741, 12.441], [9.308, 0.775, 8.9], [5.062, 9.721, 6.0], [4.737, 3.018, 6.086], [2.286, 0.317, 6.08], [1.471, 7.931, 7.348], [6.609, 5.971, 8.435], [3.157, 4.156, 7.816], [1.238, 5.421, 14.603], [1.301, 8.07, 16.371], [1.216, 8.15, 8.949], [10.454, 8.873, 15.96], [5.326, 6.929, 8.06], [5.747, 4.28, 6.278], [1.403, 5.585, 12.95], [3.699, 2.698, 7.276], [0.129, 8.584, 10.063], [2.636, 3.407, 12.228], [3.79, 0.089, 5.444], [2.567, 5.038, 11.968], [8.681, 3.822, 6.111], [6.807, 9.943, 8.429], [9.834, 9.935, 9.625], [6.043, 10.438, 11.906], [4.597, 8.189, 5.89], [6.177, 4.528, 7.828], [0.676, 4.201, 8.455], [2.593, 2.163, 11.218], [8.748, 3.639, 7.73], [8.982, 10.395, 5.223], [3.458, 9.762, 12.38], [7.142, 6.154, 9.98], [1.889, 9.407, 6.791], [8.011, 6.479, 7.714], [9.724, 2.156, 9.648], [7.628, 0.832, 8.876], [2.155, 4.165, 9.107], [4.516, 2.015, 8.494], [5.107, 4.639, 10.231], [9.978, 0.842, 7.439], [9.97, 1.032, 5.823], [5.452, 10.163, 7.539], [8.366, 7.775, 5.4], [2.192, 2.677, 9.77], [2.732, 6.909, 7.096], [0.936, 8.898, 11.458], [0.962, 0.732, 5.215], [1.384, 9.948, 13.828], [4.122, 1.514, 11.183], [1.82, 9.984, 12.285], [9.45, 2.54, 5.464], [2.49, 1.681, 6.953], [6.12, 7.753, 12.182], [7.912, 9.303, 5.741], [6.852, 9.036, 11.486], [6.669, 9.101, 9.81], [9.066, 6.73, 6.455], [8.692, 6.053, 10.598], [4.341, 6.862, 6.751], [4.889, 5.607, 5.846], [4.608, 0.45, 12.36], [9.337, 5.275, 5.773], [9.774, 3.636, 8.967], [8.346, 9.175, 12.038], [0.046, 7.358, 6.785], [2.239, 5.222, 10.349], [9.271, 4.653, 10.09], [7.828, 9.237, 7.375], [9.394, 9.425, 22.298], [1.147, 7.383, 17.833], [9.025, 4.288, 18.07], [0.006, 0.676, 22.019], [6.725, 7.675, 23.389], [5.574, 2.425, 23.828], [4.134, 2.424, 22.309], [2.766, 9.417, 23.771], [9.017, 9.492, 20.187], [0.322, 5.926, 23.834], [7.832, 3.491, 14.956], [5.574, 5.929, 23.828], [6.494, 4.201, 18.054], [8.456, 1.009, 17.762], [6.726, 4.176, 23.394], [2.764, 5.92, 23.782], [3.931, 9.351, 20.199], [0.007, 4.174, 22.022], [9.391, 2.426, 22.301], [2.413, 7.85, 19.693], [2.729, 0.674, 21.823], [5.254, 4.174, 22.012], [2.765, 2.416, 23.787], [1.265, 4.53, 17.982], [9.392, 5.926, 22.297], [3.876, 2.519, 20.188], [0.322, 2.423, 23.838], [6.24, 3.477, 12.277], [6.619, 2.247, 19.619], [3.965, 5.658, 20.123], [9.128, 5.848, 20.194], [5.168, 2.491, 18.214], [8.329, 2.821, 16.789], [2.762, 1.543, 15.959], [3.154, 10.426, 15.024], [5.256, 7.672, 22.003], [4.137, 5.922, 22.308], [2.732, 7.662, 21.823], [8.013, 2.429, 23.766], [10.418, 5.895, 18.571], [10.187, 2.435, 16.257], [8.985, 7.416, 18.122], [1.474, 7.671, 23.408], [1.472, 4.17, 23.414], [7.982, 4.175, 21.809], [6.628, 6.123, 19.696], [2.588, 4.195, 19.62], [7.982, 0.68, 21.809], [6.723, 0.676, 23.392], [2.518, 9.13, 16.428], [2.783, 0.622, 19.654], [8.013, 9.426, 23.759], [8.364, 5.234, 14.048], [1.512, 9.602, 19.429], [8.067, 0.813, 19.73], [2.729, 4.163, 21.83], [0.323, 9.423, 23.835], [4.139, 9.422, 22.3], [4.858, 9.434, 15.387], [1.474, 0.672, 23.41], [3.783, 7.434, 18.31], [0.01, 7.676, 22.014], [7.769, 4.212, 19.682], [5.574, 9.425, 23.822], [8.014, 5.929, 23.761], [1.345, 6.011, 20.006], [7.984, 7.673, 21.807], [3.914, 4.111, 17.979], [9.108, 2.461, 20.192], [5.252, 0.676, 22.007], [1.505, 2.911, 16.737], [7.861, 7.767, 19.699], [5.817, 5.514, 11.875], [9.453, 8.854, 13.925], [4.5, 1.213, 13.764], [2.132, 4.275, 15.284], [5.152, 5.857, 18.306], [6.228, 5.477, 14.069], [8.294, 5.765, 12.118], [8.685, 9.408, 17.083], [8.392, 7.083, 14.59], [1.832, 2.183, 18.7], [5.911, 7.131, 16.868], [4.898, 9.128, 17.626], [1.607, 0.96, 11.64], [5.707, 3.179, 14.43], [6.914, 9.297, 18.712], [6.269, 7.788, 14.77], [6.133, 2.209, 16.464], [7.824, 9.477, 15.161], [10.182, 5.048, 14.785], [5.777, 2.714, 10.038], [4.259, 0.673, 18.225]]}, "structure_after_r2SCAN": {"cell_angstrom": [10.5, 10.5, 29.0], "elements": "O O O O O Si Si O Si Si Si O Si Si O O O Si O Si Si O O Si Si Si O O O O O Si O O O O O O O O Si O O O Si O O O O O O O O Si O O O Si Si O Si Si Si O Si O Si O O O O O Hf O O O Hf O Hf O O O O O O O Hf O O O Hf Hf O O O O Hf O O O O O O Hf Hf O Hf O Hf O O Hf O O Hf Hf O O Hf O Hf O Hf O Hf O Hf O O Hf O Hf O O Hf O O O O O O O Hf Hf Zr Sm O O Zr O O Sm O O O Sm O Sm O Sm O O O Sm O", "tags": "101011000000111100101101001100010011001110100001010111001011010010110110211222221212112212212221212111111112222111222112211211122212121221211211111111111111111111111", "positions_angstrom": [[9.622, 7.276, 10.144], [6.463, 9.793, 5.162], [0.73, 6.961, 14.898], [7.145, 3.904, 5.543], [3.692, 5.976, 12.338], [9.307, 0.784, 8.899], [5.062, 9.721, 6.0], [4.737, 3.018, 6.086], [2.286, 0.317, 6.08], [1.471, 7.931, 7.348], [6.609, 5.971, 8.435], [3.157, 4.156, 7.816], [0.788, 5.41, 14.336], [0.699, 8.079, 16.13], [1.224, 8.175, 8.941], [9.963, 8.982, 15.577], [5.326, 6.929, 8.06], [5.747, 4.28, 6.278], [1.158, 5.626, 12.735], [3.699, 2.698, 7.276], [0.092, 8.58, 10.027], [2.649, 3.509, 12.22], [3.79, 0.089, 5.444], [2.424, 5.132, 11.878], [8.681, 3.822, 6.111], [6.807, 9.943, 8.429], [9.81, 9.928, 9.577], [5.976, 10.408, 11.834], [4.597, 8.189, 5.89], [6.177, 4.528, 7.828], [0.676, 4.201, 8.455], [2.586, 2.206, 11.248], [8.748, 3.639, 7.73], [8.982, 10.395, 5.223], [3.393, 9.627, 11.775], [7.112, 6.063, 9.991], [1.889, 9.407, 6.791], [8.011, 6.479, 7.714], [9.713, 2.166, 9.645], [7.628, 0.822, 8.874], [2.156, 4.166, 9.094], [4.516, 2.015, 8.494], [4.895, 4.633, 10.187], [9.978, 0.842, 7.439], [9.97, 1.032, 5.823], [5.452, 10.163, 7.539], [8.366, 7.775, 5.4], [2.19, 2.702, 9.789], [2.732, 6.909, 7.096], [0.803, 8.912, 11.457], [0.962, 0.732, 5.215], [1.69, 9.914, 13.752], [4.134, 1.612, 11.223], [1.829, 9.956, 12.175], [9.45, 2.54, 5.464], [2.49, 1.681, 6.953], [5.965, 7.713, 12.056], [7.912, 9.303, 5.741], [6.734, 8.993, 11.4], [6.557, 9.054, 9.737], [9.066, 6.73, 6.455], [8.678, 6.076, 10.631], [4.341, 6.862, 6.751], [4.889, 5.607, 5.846], [4.465, 0.282, 12.176], [9.337, 5.275, 5.773], [9.768, 3.659, 8.991], [8.257, 9.057, 11.813], [0.046, 7.358, 6.785], [2.158, 5.281, 10.264], [9.222, 4.631, 10.156], [7.828, 9.237, 7.375], [8.521, 9.276, 22.133], [0.296, 7.325, 17.513], [8.206, 4.134, 17.827], [-0.866, 0.526, 21.853], [5.853, 7.526, 23.224], [4.702, 2.276, 23.663], [3.262, 2.274, 22.144], [1.893, 9.268, 23.606], [8.292, 9.294, 20.065], [-0.551, 5.777, 23.669], [7.41, 3.162, 14.78], [4.702, 5.78, 23.663], [5.501, 4.014, 18.3], [7.987, 0.838, 17.588], [5.854, 4.027, 23.229], [1.892, 5.771, 23.617], [3.068, 9.222, 20.002], [-0.865, 4.025, 21.856], [8.519, 2.277, 22.136], [1.494, 7.755, 19.539], [1.856, 0.525, 21.658], [4.382, 4.024, 21.847], [1.893, 2.267, 23.622], [0.475, 4.455, 17.802], [8.52, 5.777, 22.132], [3.013, 2.361, 20.035], [-0.55, 2.274, 23.673], [6.456, 3.68, 12.159], [5.727, 1.712, 19.292], [3.1, 5.432, 20.002], [8.276, 5.678, 19.975], [4.382, 2.278, 17.91], [8.071, 2.555, 16.581], [2.777, 1.903, 15.822], [2.944, 10.497, 15.228], [4.383, 7.523, 21.838], [3.265, 5.772, 22.143], [1.859, 7.512, 21.657], [7.141, 2.28, 23.601], [9.612, 5.794, 18.335], [9.919, 2.414, 16.03], [8.183, 7.257, 17.91], [0.602, 7.522, 23.242], [0.6, 4.021, 23.249], [7.11, 4.026, 21.644], [5.726, 6.185, 19.566], [1.735, 4.016, 19.496], [7.109, 0.53, 21.644], [5.85, 0.527, 23.226], [1.974, 9.043, 16.318], [1.936, 0.522, 19.463], [7.141, 9.277, 23.594], [7.863, 4.881, 13.881], [0.65, 9.518, 19.198], [7.288, 0.558, 19.52], [1.857, 4.014, 21.665], [-0.549, 9.274, 23.67], [3.266, 9.273, 22.135], [4.506, 9.392, 15.559], [0.602, 0.522, 23.244], [2.841, 7.195, 18.226], [-0.862, 7.527, 21.848], [7.027, 4.019, 19.55], [4.702, 9.276, 23.656], [7.142, 5.78, 23.596], [0.447, 5.946, 19.812], [7.112, 7.524, 21.641], [3.006, 3.899, 17.777], [8.216, 2.354, 20.006], [4.38, 0.526, 21.842], [1.225, 3.017, 16.552], [7.111, 7.621, 19.533], [5.568, 5.597, 11.763], [9.008, 8.054, 13.695], [4.215, 0.873, 13.649], [1.768, 4.486, 15.18], [4.27, 5.664, 18.262], [5.736, 5.306, 13.919], [8.368, 6.097, 12.202], [8.12, 9.226, 16.78], [7.829, 6.519, 14.935], [1.064, 2.093, 18.475], [5.082, 6.868, 16.839], [4.176, 8.898, 17.774], [1.598, 1.004, 11.662], [5.196, 2.972, 14.288], [6.271, 9.253, 18.598], [5.655, 7.488, 14.771], [5.599, 2.19, 16.341], [7.31, 9.031, 14.765], [9.808, 4.785, 14.235], [5.892, 2.737, 10.02], [3.339, 0.5, 17.963]]}, "notes_on_the_results": {"known_limit": "Where our DFT code holds a lanthanide's 4f shell in the core, it uses pslibrary's PAW files with an added f projector. That projector was set by agreement with VASP, so a repeat in VASP isn't wholly independent. "}, "run_times": ["melt and quench of 2 cells with the learned potential PET-MAD, 64 runs (165 atoms): 2,221 to 6,675 s each on 4 vCPUs (AMD EPYC, Intel Xeon).", "r²SCAN relaxation in our DFT code, 128 runs (165 atoms): 161 to 1,222 s each on 16 vCPUs (AMD EPYC, Intel Xeon).", "HSE06 single point in our DFT code, 4 runs (165 atoms): 526 to 1,057 s each on 16 vCPUs (AMD EPYC, Intel Xeon)."]}